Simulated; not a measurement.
{"formula": "Hf6CuSn2", "space_group": "P-62m", "property": "plasma frequency and Fermi velocity", "method": {"name": "r²SCAN", "program": "The DFT code and BoltzTraP2 26.3.1", "known_error": "In our tests on 28 metals, its plasma frequencies missed the measured ones by 13% in the median and were mostly too high, most of all in the magnets Fe and FeSn, at 1.7 and 2.6 times the measured."}, "notes": ["BoltzTraP2 interpolated the bands from 120 irreducible k-points. The sums over the Fermi surface are at 300 K, without spin–orbit coupling. The plasma frequency is Drude's, unscreened. All electrons are taken to have one mean free path λ, which isn't calculated. Correlations that make electrons heavier are left out."], "values": {"plasma_frequency_eV": 3.52, "rms_fermi_velocity_1e5_m_per_s": 3.77, "resistivity_times_mean_free_path_1e-16_ohm_m2": 15.3, "lowest_plasma_frequency_eV": 1.91, "highest_plasma_frequency_eV": 5.46, "resistivity_times_mean_free_path_along_best_axis_1e-16_ohm_m2": 6.58, "resistivity_times_mean_free_path_along_worst_axis_1e-16_ohm_m2": 45.3}, "structure": {"cell": {"a": 7.734, "c": 3.631}, "sites": [["Hf", "3f", 0.3959, 0, 0], ["Hf", "3g", 0.7547, 0, 0.5], ["Cu", "1a", 0, 0, 0], ["Sn", "2d", "1/3", "2/3", 0.5]], "relaxed_in": "r²SCAN", "starting_structure": "a calculated one from the Alexandria database"}, "ground_state": {"method": "r²SCAN", "program": "dft", "energy_above_hull_meV_per_atom": 0, "magnetic_order": "none"}, "notes_on_the_results": {"notes": ["The plasma frequency is 1.91 eV in the ab plane and 5.46 along c, with a root mean square of 3.52. On their own k-mesh, these sums have 0.69 states per eV and atom at the Fermi level.", "The resistivity times λ is 45.3 × 10⁻¹⁶ Ω m² in the ab plane and 6.58 along c, with a harmonic mean of 15.3."]}, "run_times": {"this_property": ["r²SCAN single point with band energies (9 atoms, 275 k-points, bands at 49 k-points): 32 s on 4 vCPUs (AMD EPYC).", "r²SCAN single point with band energies, 2 runs (9 atoms, 275 k-points): 15 s (bands at 120 k-points) and 47 s (bands at 320 k-points) on 16 vCPUs (AMD EPYC).", "BoltzTraP2, band interpolation and Boltzmann transport, 2 runs (9 atoms): 3 s (8 bands, 49 irreducible k-points) and 3 s (9 bands, 120 irreducible k-points) on 4 vCPUs (Intel Xeon).", "Together these used 19 vCPU-minutes."]}}